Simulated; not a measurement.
{"formula": "AuAlTe2", "space_group": "I-42m", "property": "band gap", "method": {"name": "HSE06, without phonons or spin–orbit coupling, but for the values that name the coupling", "program": "dft", "known_error": "In our tests on 150 semiconductors to which it gave 1 to 4 eV, HSE06 missed the measured gap by 0.3 eV on average, and was up to about 1 eV too narrow in ionic ones."}, "notes": ["HSE06's band edges were sought on its k-mesh, at points where the ground state's bands lie at or near their edges, and where its own levels pointed to a narrower gap. So a place that symmetry doesn't fix is usually taken from those bands, and is only rough.", "The change that spin–orbit coupling makes to the gap is from HSE06 made self-consistent with it.", "In our tests on 16 gaps under 4 eV, HSE06 with the coupling was 0.2 eV narrower than measured on average, and it can be 1 eV narrower in an ionic crystal.", "Coordinates of k are in the reciprocal axes of the conventional cell."], "values": {"band_gap_eV": 1.93, "gap_type": "indirect", "valence_top_at": "near k = (0.25, 0.25, 0)", "conduction_bottom_at": "Γ", "least_direct_gap_eV": 2.02, "least_direct_gap_at": "Γ", "band_gap_with_spin_orbit_eV": 1.86, "gap_type_with_spin_orbit": "direct, or nearly so", "least_direct_gap_with_spin_orbit_eV": 1.86}, "structure": {"cell": {"a": 6.077, "c": 13.455}, "sites": [["Au", "4e", 0, 0, 0.1041], ["Al", "4d", 0, 0.5, 0.25], ["Te", "8i", 0.2048, 0.2048, 0.368]], "relaxed_in": "r²SCAN+rVV10", "starting_structure": "a calculated one from the Alexandria database"}, "ground_state": {"method": "r²SCAN+rVV10", "program": "dft", "energy_above_hull_meV_per_atom": 58, "band_gap_eV": 1.51, "band_gap_with_spin_orbit_eV": 1.46, "magnetic_order": "none"}, "notes_on_the_results": {"notes": ["The remaining notes are on the crystal's structure and ground state.", "Another structure of this formula, one from OQMD in space group Ibam, lies 50 meV per atom below the crystal."]}, "run_times": {"this_property": ["HSE06 single point with band energies, 2 runs (8 atoms): 22 s (16 k-points, bands at 1 k-point) and 41 s (75 k-points, bands at 8 k-points) on 16 vCPUs (Intel Xeon).", "HSE06+SOC single point with band energies (8 atoms, 16 k-points, bands at 1 k-point): 70 s on 16 vCPUs (Intel Xeon).", "Together these used 35 vCPU-minutes."]}}